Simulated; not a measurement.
{"formula": "K2GeI2Cl2", "space_group": "I4/mmm", "property": "orbital make-up of the electronic states", "method": {"name": "r²SCAN+rVV10, with Löwdin's projections of the states", "program": "our DFT code", "known_error": "In our tests on 61 crystals, our DFT code and VASP agreed within 0.05 eV on a centre and 1 point on a share nine times in ten, but another choice of orbitals often changes a share by 10 to 60% of itself, and typically moves a centre by 0.1 eV, or by 0.3 for an early metal's d and 0.7 for a metal's p."}, "notes": ["Our DFT code projects the states on free atoms' orbitals, made orthogonal by Löwdin's method, and our own script averages over energy, so counts and shares are approximate.", "A shell's centre is the mean energy of the middle 80% of its filled states, over all its element's atoms, and its marks are the means around their 10% and 90% points. Its count includes its share of the bonds, so a formally empty shell has one too.", "Energies are from the valence-band top, and states are counted down to −17 eV. A shell may have gaps between its marks, so its centre is a mean and needn't be a level. Weight in a distant band can pull a mark far out, and the centre too.", "The shares of the highest filled and the lowest empty state are means over any states that are degenerate with them. Those within 0.3 eV can differ, since a flatter band nearby can outweigh that state.", "The rest of the states lies in shells that aren't named, such as most elements' outer s, or in no orbital, as between the atoms. Most metals' empty p shells aren't projected on, so their neighbours' counts and shares take in part of that weight.", "These states are calculated without spin–orbit coupling, which would split I 5p.", "The remaining notes are on the crystal's structure and ground state.", "The gap of a halide in r²SCAN+rVV10 is typically 25 to 35% too narrow, by our tests."], "structure": {"cell": {"a": 5.177, "c": 17.541}, "sites": [["K", "4e", 0, 0, 0.3727], ["Ge", "2a", 0, 0, 0], ["I", "4e", 0, 0, 0.1701], ["Cl", "4c", 0, 0.5, 0]], "relaxed_in": "r²SCAN+rVV10", "starting_structure": "a calculated one from the Open Quantum Materials Database"}, "values": {"filled_shells": {"K 3p": {"electrons_per_atom": 6.0, "centre_eV": -13.88, "lower_mark_eV": -13.9, "upper_mark_eV": -13.8}, "Ge 4s": {"electrons_per_atom": 1.9, "centre_eV": -6.82, "lower_mark_eV": -11.0, "upper_mark_eV": -1.0}, "Ge 4p": {"electrons_per_atom": 1.7, "centre_eV": null, "lower_mark_eV": null, "upper_mark_eV": -2.3}, "I 5p": {"electrons_per_atom": 5.5, "centre_eV": -1.98, "lower_mark_eV": -3.3, "upper_mark_eV": -1.3}, "Cl 3p": {"electrons_per_atom": 5.5, "centre_eV": -3.9, "lower_mark_eV": -6.0, "upper_mark_eV": -2.5}}, "shares_within_0.3_eV_of_the_valence_band_top_percent": {"Ge 4s": 33, "Cl 3p": 32, "I 5p": 26, "Ge 4p": 5, "the rest": 4}, "shares_within_0.3_eV_of_the_conduction_band_bottom_percent": {"Ge 4p": 77, "I 5p": 3, "Cl 3p": 3, "Ge 4s": 1, "the rest": 16}, "shares_of_the_highest_filled_state_percent": {"Cl 3p": 39, "Ge 4s": 37, "I 5p": 22, "the rest": 2}, "shares_of_the_lowest_empty_state_percent": {"Ge 4p": 80, "I 5p": 3, "the rest": 17}}, "ground_state": {"method": "r²SCAN+rVV10", "program": "our DFT code", "energy_above_hull_meV_per_atom": 29, "magnetic_order": "none"}, "notes_on_the_results": {"notes": ["Part of Ge 4p lies far down, among the s bands, which pull its lower mark down to −15.2 eV, and can pull its centre too, which comes out at −5.75 eV, so neither is given as a value.", "The highest energy at which K 3p holds most of the states is −13.82 eV, and the next band begins 1.45 eV above that."]}, "run_times": {"this_property": ["Our DFT code, r²SCAN+rVV10 single point with density of states (7 atoms, 5×5×5 k-mesh, 11×11×11 k-mesh for the density of states): 20 s on 16 vCPUs (Intel Xeon)."]}}